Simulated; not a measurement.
{"formula": "CdNpVO6", "space_group": "C2/c", "property": "relaxed structure and formation energy", "method": {"name": "r²SCAN", "program": "dft", "known_error": "On compounds of Pa to Cm in our tests, with or without rVV10, it missed over 50 measured formation enthalpies by 0.07 to 0.08 eV per atom and 147 volumes by 2.2% on average."}, "notes": ["A learned potential took the relaxation's first steps, and DFT finished it. No distortion of lower symmetry was looked for, except any that an order of spins or orbitals brings, so the crystal may be unstable against one.", "The values with spin–orbit coupling rest on a further run, with no atom moved and the spins started along c. All the others leave it out. With Pa to Cm we haven't tested the coupling's effect on the formation energy against measurement, and it can differ much between functionals and between programs.", "The hull is built from a list of measured and predicted phases of these elements, in the same method. Most of those were relaxed by a learned potential and then loosely by DFT, which in a few left the potential's cell as it was.", "In our tests the cohesive energies of 22 transition metals missed by 0.4 eV per atom on average, and a compound carries its elements' errors in proportion.", "In our tests the cohesive energies of Th to Cm missed by up to 1 eV per atom.", "A label such as O1 counts that element's sites, in the structure's order.", "The formation energy is relative to hcp Cd, α-Np, bcc V and O₂ molecules.", "Our list of phases has no other structure of this formula, so none was compared.", "A partly filled 5f shell has several states in r²SCAN, and a calculation can end in one that is up to 0.1 eV per atom above the lowest, with another gap and another ranking of the magnetic orders. An order of the 5f electrons can distort a crystal far more here than it really does: in our tests it strained a cubic one by 3.5%.", "The moments on neptunium are the spins alone, without the orbital moment, which opposes the spin and is usually as large or larger. The real moments on neptunium, and their order, may be quite different, or they may vanish.", "Neptunium has no stable isotope, so this crystal is radioactive.", "Its gap is called direct or indirect in the zone of the magnetic cell, which is twice as large as the crystal's primitive cell and folds its bands. r²SCAN puts the filled 5f levels of neptunium too high and the empty ones too low, so the real gap may be much wider than r²SCAN's, as it was by 1.5 to 2 eV in our tests of three dioxides.", "With spin–orbit coupling a gap in r²SCAN is usually too narrow, so it needn't be nearer the real one than the gap without.", "r²SCAN can choose the wrong magnetic order, or give one to a crystal that really has none."], "caution": "Some of these results are doubtful; see the notes after them.", "structure": {"cell": {"a": 4.688, "b": 11.619, "c": 9.464, "beta": 95.59}, "sites": [["Cd", "4a", 0, 0, 0], ["Np", "4e", 0, 0.319, 0.25], ["V", "4e", 0, 0.5878, 0.25], ["O", "8f", 0.158, 0.4914, 0.1436], ["O", "8f", 0.189, 0.1683, 0.6153], ["O", "8f", 0.231, 0.1584, 0.1503]], "relaxed_in": "r²SCAN", "before_relaxation": {"source": "a calculated one from the Alexandria database", "left_out_as_compressed": true, "compared_with": "the relaxed cell, which is over 3% larger"}}, "values": {"formation_energy_eV_per_atom": -2.54, "energy_above_hull_meV_per_atom": 77, "cohesive_energy_eV_per_atom": 5.56, "band_gap_eV": 1.16, "gap_is_direct": false, "least_direct_gap_eV": 1.22, "density_g_per_cm3": 6.43, "volume_Å3_per_atom": 14.25, "magnetic_order": "antiferromagnetic", "kind_of_order_is_decided_in_this_method": false, "net_moment_μB_per_formula_unit": 0.0, "formation_energy_with_spin_orbit_eV_per_atom": -2.545, "band_gap_with_spin_orbit_eV": 1.04, "dimensions_of_bonding": 3, "is_polar": false, "nearest_neighbours_Å": {"V–O": 1.71, "Np–O": 1.85, "Cd–O": 2.2}, "neighbours": {"Cd": "6 O (2 at 2.20, 2 at 2.37 and 2 at 2.51 Å) [CdO₆ octahedron, uneven bonds, angles 77 to 103°]", "Np": "6 O (2 at 1.85, 2 at 2.39 and 2 at 2.40 Å, the nearest two 171° apart)", "V": "4 O (2 at 1.71 and 2 at 1.72 Å) [VO₄ tetrahedron, angles 99 to 123°]", "O1": "1 V at 1.72 Å, 1 Cd at 2.20 Å and 1 Np at 2.39 Å", "O2": "1 Np at 1.85 Å and 1 Cd at 2.37 Å", "O3": "1 V at 1.71 Å, 1 Np at 2.40 Å and 1 Cd at 2.51 Å"}, "shortest_distances_of_other_pairs_Å": {"Np–V": 3.12, "Cd–V": 3.32, "Cd–Np": 3.8}, "lowest_mixture_of_other_formulas": [{"formula": "Cd2V2O7", "space_group": "C2/m", "share_of_atoms": 0.611, "formation_energy_eV_per_atom": -2.172, "structure_is_from": "the Materials Project"}, {"formula": "Np2O5", "space_group": "C2/c", "share_of_atoms": 0.389, "formation_energy_eV_per_atom": -3.315, "structure_is_from": "the Materials Project"}], "energy_above_that_mixture_meV_per_atom": 77}, "notes_on_the_results": {"notes": ["The crystal's relaxation began in space group P-31c with 18 atoms in the primitive cell, and didn't keep that symmetry.", "Through its 6 O, Cd shares corners with 6 Np and 4 V. Through its 6 O, Np shares an edge with 1 V, and corners with 6 Cd and 2 V. Through its 4 O, V shares an edge with 1 Np, and corners with 4 Cd and 2 Np.", "The magnetic order is undecided, since a start with parallel spins from this structure ends lower.", "Against the structure on which the magnetic orders were first compared, the lowest one's relaxation strains the crystal by up to 22.4% and shifts atoms by up to 0.79 Å.", "Relaxed from the crystal's structure, a start with parallel spins ends as low or lower, so the magnetic order is in doubt.", "The magnetic order is in doubt, since the runs that ranked the orders may have filled the orbitals differently.", "Its band edges weren't searched for again with spin–orbit coupling, so its gap with that may be too wide."]}, "run_times": {"relaxation_and_ground_state": ["The learned potential PET-OMat, first guess at the structure, which DFT may not use (18 atoms): 10 s on 4 vCPUs (AMD EPYC).", "r²SCAN single point, 16 runs (18 atoms): from 13 s (75 k-points, light settings) to 95 s (75 k-points, spin-polarised, light settings) on 4 vCPUs (Intel Xeon), summing to 13 min.", "r²SCAN single point, 45 runs (spin-polarised): from 10 s (18 atoms, 75 k-points, light settings) to 15 min (72 atoms, 48 k-points) on 16 vCPUs, summing to 64 min.", "r²SCAN relaxation, 19 runs (spin-polarised): from 10 s (18 atoms, 75 k-points, 2 steps) to 59 min (72 atoms, 24 k-points, 34 steps) on 16 vCPUs, summing to 2.8 h.", "r²SCAN single point with band energies, 3 runs (36 atoms, spin-polarised): from 48 s (96 k-points, bands at 20 k-points) to 2.9 min (96 k-points, bands at 71 k-points) on 16 vCPUs, summing to 4.8 min.", "r²SCAN+SOC single point with band energies (36 atoms, 20 k-points, bands at 12 k-points): 17 min on 16 vCPUs (Intel Xeon).", "Together these used 68 vCPU-hours."]}}